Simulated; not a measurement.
{"formula": "Ba2GeTe2Se2", "space_group": "P2_1/m", "property": "Seebeck coefficient against doping and temperature", "of": {"carriers": "electrons"}, "method": {"name": "Boltzmann equation at a constant relaxation time, on HSE06's bands with spin–orbit coupling, as our own script fitted them to its levels and r²SCAN's", "program": "The DFT code and BoltzTraP2 26.3.1", "known_error": "In our only tests with gaps over 1 eV in r²SCAN, on three oxides and TiCoSb, whose gaps reach 2.2 eV, it fell short of all 14 measured coefficients, typically by a third. Our checks add no k-points between the lines that a note describes, so a value can occasionally be off by several times what they show, above all where many bands cross near an edge, as in a supercell."}, "notes": ["Each mass is that of one parabolic band with as many electrons and the same conductivity or Seebeck coefficient.", "While one sign of carrier conducts, the coefficient depends on how the relaxation time changes with energy, and not on its length. The second set of values has scattering in proportion to the density of states, which in doped crystals missed measurements by more, nearly always falling short, and sometimes had the wrong sign.", "The highest power factor is sought among the dopings of 10¹⁷ to 10²¹ per cm³ that give the coefficient the carriers' own sign, and leave the Fermi level within 0.5 eV of the gap.", "Doping only moves the Fermi level in the static crystal's bands, which is crude at 10²¹ per cm³. Phonon drag and polarons are left out, and whether the crystal can be so doped or so heated isn't calculated.", "The remaining notes are on the crystal's structure and ground state.", "Without spin–orbit coupling, a narrow gap in r²SCAN+rVV10 of a compound of Sb, Te, Hg or Tl can be too wide as well as too narrow.", "With spin–orbit coupling a gap in r²SCAN+rVV10 is usually too narrow, so it needn't be nearer the real one than the gap without."], "caution": "Some of these results are doubtful; see the notes after them.", "structure": {"cell": {"a": 7.429, "b": 7.211, "c": 9.296, "beta": 108.36}, "sites": [["Ba", "2e", 0.219, 0.25, 0.0546], ["Ba", "2e", 0.2292, 0.25, 0.5568], ["Ge", "2e", 0.7856, 0.25, 0.1989], ["Te", "2e", 0.6062, 0.25, 0.3955], ["Te", "2e", 0.6144, 0.25, 0.9112], ["Se", "4f", 0.0039, 0.0041, 0.7458]], "relaxed_in": "r²SCAN+rVV10", "starting_structure": "a calculated one from the Materials Project"}, "values": {"net_doping_per_cm3": [1e+18, 1e+19, 1e+20, 1e+21], "seebeck_coefficient_microvolt_per_K": {"300 K": [-524, -327, -135, -26], "600 K": [-592, -393, -198, -54], "900 K": [-634, -436, -241, -80]}, "seebeck_coefficient_with_scattering_by_density_of_states_microvolt_per_K": {"300 K": [-502, -306, -120, -1], "600 K": [-568, -369, -173, -7], "900 K": [-601, -403, -206, -24]}, "seebeck_coefficient_by_axis_microvolt_per_K": {"best conducting": {"300 K": [-524, -327, -136, -26], "600 K": [-593, -395, -200, -53], "900 K": [-636, -438, -242, -79]}, "second": {"300 K": [-524, -326, -131, -18], "600 K": [-584, -385, -188, -44], "900 K": [-622, -424, -228, -70]}, "third": {"300 K": [-521, -325, -150, -57], "600 K": [-634, -437, -249, -102], "900 K": [-699, -503, -309, -128]}}, "conductivity_over_relaxation_time_1e18_per_ohm_m_s": {"300 K": [0.047, 0.47, 4.6, 32], "600 K": [0.044, 0.44, 4.3, 31], "900 K": [0.04, 0.4, 3.9, 29]}, "conductivity_over_relaxation_time_by_axis_1e18_per_ohm_m_s": {"best conducting": {"300 K": [0.1, 1.0, 9.8, 72], "600 K": [0.094, 0.94, 9.2, 69], "900 K": [0.086, 0.86, 8.4, 65]}, "second": {"300 K": [0.039, 0.39, 3.8, 20], "600 K": [0.035, 0.35, 3.4, 20], "900 K": [0.031, 0.3, 2.9, 19]}, "third": {"300 K": [0.0025, 0.025, 0.23, 4.7], "600 K": [0.0027, 0.027, 0.28, 4.8], "900 K": [0.0032, 0.032, 0.33, 4.7]}}, "undoped_seebeck_coefficient_microvolt_per_K": {"900 K": -70}, "undoped_seebeck_coefficient_with_scattering_by_density_of_states_microvolt_per_K": {"900 K": 283}, "undoped_seebeck_coefficient_by_axis_microvolt_per_K": {"best conducting": {"900 K": -621}, "second": {"900 K": 345}, "third": {"900 K": 687}}, "undoped_conductivity_over_relaxation_time_1e18_per_ohm_m_s": {"900 K": 0.00099}, "undoped_conductivity_over_relaxation_time_by_axis_1e18_per_ohm_m_s": {"best conducting": {"900 K": 0.0014}, "second": {"900 K": 0.0013}, "third": {"900 K": 0.00032}}, "undoped_carriers_of_each_sign_per_cm3": {"900 K": 1.3e+16}, "fermi_level_above_the_conduction_band_bottom_eV": {"300 K": [-0.1, -0.04, 0.04, 0.31], "600 K": [-0.24, -0.12, 0.01, 0.29], "900 K": [-0.41, -0.23, -0.03, 0.27]}, "conductivity_mass_in_electron_masses": {"300 K": [0.6, 0.6, 0.61, 0.87], "600 K": [0.64, 0.64, 0.66, 0.9], "900 K": [0.7, 0.71, 0.72, 0.96]}, "seebeck_mass_in_electron_masses": {"300 K": [1.3, 1.3, 1.1, 0.85], "600 K": [1.1, 1.1, 1.0, 0.91], "900 K": [1.0, 0.99, 0.97, 0.92]}, "highest_power_factor_over_relaxation_time_1e10_W_per_m_K2_s": {"300 K": 8.7, "600 K": 17, "900 K": 26}, "doping_at_that_power_factor_per_cm3": {"300 K": 7e+19, "600 K": 1e+20, "900 K": 3e+20}, "seebeck_coefficient_at_that_power_factor_microvolt_per_K": {"300 K": -166, "600 K": -167, "900 K": -167}, "gap_of_these_bands_eV": 1.42}, "ground_state": {"method": "r²SCAN+rVV10", "program": "dft", "energy_above_hull_meV_per_atom": 0, "magnetic_order": "none"}, "notes_on_the_results": {"notes": ["The bands are r²SCAN's, corrected by a fit to HSE06's own levels at 36 k-points. Near the edges the fit misses a point that is left out of it by about 1 meV, on average.", "The bands have a gap of 1.42 eV, against a gap of 1.02 eV in r²SCAN with spin–orbit coupling.", "Within 0.3 eV of their bottom, the conduction bands have minima at the zone-boundary point k = (0.5, 0, 0) (one valley). Here k is in the reciprocal axes of the conventional cell. Valleys with a barrier of under 15 meV between them count as one. Where two bands cross, the interpolation can make the crossing look like a valley.", "The sums count the calculated bands' states within 1.2 eV of the band edges, with BoltzTraP2's limit on the Fermi function's argument (fd._FD_XMAX) set to 60. For the second set, our script finds the mean squared velocity at each energy in bins of 0.005 meV, on up to eight randomly shifted k-meshes.", "BoltzTraP2 interpolated the bands from 966 k-points that symmetry leaves distinct, and misses further points near the edges by about 1 meV. The crystal's lattice planes lie up to 8.8 Å apart, so each k-point near a band edge was put on a line of 12 across the zone, at right angles to those planes. As a check, the sums were repeated with lines of half as many, and with a Fourier series that is smoother from one line to the next, each time with other random shifts. That changes the given tables of Seebeck coefficients and conductivities by 1% or less, with a coefficient's size taken as at least 86 μV/K and at most 500.", "The undoped values hang on the gap, and the coefficient above all on the assumption that electrons and holes have the same relaxation time. At 900 K the two sets disagree even in its sign, so the bands alone don't settle it. At 900 K they hold only for a perfect crystal, since a real one's defects can outnumber so few carriers. At 300 and 600 K so few carriers cross the gap that they aren't given.", "The values without an axis are for grains of all orientations side by side. In so low a symmetry the axes are the conductivity's principal ones, which are found anew at each doping and temperature. It can conduct under 5% as well along the third as it does at best, so the coefficient there is of little use, and a few carriers of the other sign can set it."]}, "run_times": {"this_property": ["r²SCAN single point (14 atoms, 24 k-points): 16 s on 4 vCPUs (AMD EPYC).", "r²SCAN single point (14 atoms, 90 k-points): 15 s on 16 vCPUs (AMD EPYC).", "r²SCAN single point with band energies (14 atoms, 24 k-points, bands at 75 k-points): 16 s on 16 vCPUs (AMD EPYC).", "r²SCAN single point with band energies (14 atoms, 24 k-points, bands at 22 k-points): 26 s on 4 vCPUs (AMD EPYC).", "r²SCAN+SOC single point with band energies, 7 runs (14 atoms, 24 k-points): from 18 s (bands at 6 k-points) to 66 s (bands at 63 k-points) on 16 vCPUs (AMD EPYC), summing to 5.8 min.", "Gaussian-process model of a hybrid's correction to the bands, 3 runs: 2 s each on 4 vCPUs (AMD EPYC), summing to 6 s.", "HSE06+SOC single point with band energies, 5 runs (14 atoms, 12 k-points, bands at 6 k-points, light settings): 84 to 90 s each on 32 vCPUs (AMD EPYC), summing to 7.3 min.", "r²SCAN+SOC single point with band energies, 9 runs (14 atoms, 24 k-points): from 95 s (bands at 77 k-points) to 14 min (bands at 76 k-points) on 16 vCPUs (Intel Xeon), summing to 33 min.", "BoltzTraP2, band interpolation and Boltzmann transport, 3 runs (14 atoms, 9 bands): from 11 s (822 irreducible k-points) to 17 s (966 irreducible k-points) on 4 vCPUs (AMD EPYC), summing to 40 s.", "BoltzTraP2, band interpolation and search for valleys (14 atoms, 9 bands, 284 irreducible k-points): 3 s on 4 vCPUs (AMD EPYC).", "Together these used 14 vCPU-hours."]}}